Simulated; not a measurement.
{"formula": "NiPdPt2O6", "space_group": "Cmmm", "property": "band gap and magnetic moments under pressure", "method": {"name": "r²SCAN+U (U = 2.4 eV on Ni), from cells of slightly less and more volume with the shape and atoms relaxed, at 0 K", "program": "dft", "known_error": "In our tests of r²SCAN on nine mostly stiff crystals without moments, the gap's dE/d ln V was on average 1.0 eV from the measured one and its dE/dP 7 meV per GPa, though a soft crystal's error per GPa can be many times that, and those tests say nothing of a magnet's slopes."}, "notes": ["The slopes leave out spin–orbit coupling, which can change them.", "The remaining notes are on the crystal's structure and ground state.", "In our tests on oxides of divalent Mn or Ni, the gap in r²SCAN with a U was mostly too narrow, by up to 1.8 eV.", "r²SCAN+U can choose the wrong magnetic order, or give one to a crystal that really has none."], "caution": "Some of these results are doubtful; see the notes after them.", "values": {"gap_slope_with_pressure_meV_per_GPa": null, "gap_slope_with_log_volume_eV": null, "least_direct_gap_slope_with_log_volume_eV": -3.62, "log_moment_slope_with_log_volume": 0.02, "hydrostatic_bulk_modulus_GPa": 218}, "structure": {"cell": {"a": 7.124, "b": 9.904, "c": 3.144}, "sites": [["Ni", "2a", 0, 0, 0], ["Pd", "2b", 0.5, 0, 0], ["Pt", "4f", 0.25, 0.25, 0.5], ["O", "4j", 0, 0.1471, 0.5], ["O", "8p", 0.2101, 0.3723, 0]], "relaxed_in": "r²SCAN+U (U = 2.4 eV on Ni)", "starting_structure": "a calculated one, made by putting other elements into a structure from the Materials Project or the Crystallography Open Database and relaxing it with the learned potential PET-OMat"}, "ground_state": {"method": "r²SCAN+U", "program": "dft", "energy_above_hull_meV_per_atom": 0, "band_gap_eV": 1.06, "band_gap_with_spin_orbit_eV": 1.08, "magnetic_order": "antiferromagnetic"}, "notes_on_the_results": {"notes": ["With 2% less and more volume (steps of 0.02 in ln V), and the shape and atoms relaxed, in the same magnetic order, the pressure changes by +4.56 and −4.16 GPa, which is a bulk modulus of 218 GPa. Each 1% of volume changes a by 0.36%, b by 0.30% and c by 0.34%.", "The r²SCAN+U gap changes by +36 meV when squeezed and by −52 meV when stretched. Those make no single slope, as the bottom of the conduction bands moves to another k-point when stretched. The squeezed side alone gives a dE/d ln V of −1.81 eV and the stretched side −2.61, and neither counts as a result.", "The least direct gap changes by +73 meV when squeezed and by −71 meV when stretched, so its dE/d ln V is −3.62 eV and its dE/dP is 16.6 meV per GPa.", "The integral of the spin density's size, which is 0.20 μB per atom, changes by −0.03% when squeezed and by +0.03% when stretched, so d ln m/d ln V is 0.02."]}, "run_times": {"this_property": ["r²SCAN+U relaxation in a fixed cell, 6 runs (20 atoms, 192 k-points, spin-polarised): from 25 s (1 step) to 44 s (4 steps) on 16 vCPUs (AMD EPYC), summing to 3.6 min.", "r²SCAN+U single point with band energies, 3 runs (20 atoms, 192 k-points, spin-polarised): from 23 s (bands at 37 k-points) to 29 s (bands at 48 k-points) on 16 vCPUs (AMD EPYC), summing to 78 s.", "Together these used 78 vCPU-minutes."]}}